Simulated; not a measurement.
{"formula": "MoCo3Al2", "space_group": "P4/mmm", "property": "magnetic moments under pressure", "method": {"name": "r²SCAN, from cells of slightly less and more volume with the shape and atoms relaxed, at 0 K", "program": "dft", "known_error": "In our tests of r²SCAN on three strongly magnetic metals, the net moment's fall with pressure was within 12% of the measured one in two of them, but three times too small in YFe₂, and in 29 crystals whose d ln m/d ln V was 1 or more, another meta-GGA found no magnetic order in half, and typically differed by a factor of two in the rest."}, "notes": ["The remaining notes are on the crystal's structure and ground state.", "r²SCAN puts the magnetic metals Cr, Fe and Co too low in energy beside many of their compounds, so one that has been made can seem unstable, most of all where that element is among its competing phases.", "r²SCAN can give a metal moments that are too large, or that the real one lacks, and can choose the wrong order."], "structure": {"cell": {"a": 2.78, "c": 9.361}, "sites": [["Mo", "1a", 0, 0, 0], ["Co", "1d", 0.5, 0.5, 0.5], ["Co", "2h", 0.5, 0.5, 0.1833], ["Al", "2g", 0, 0, 0.3452]], "relaxed_in": "r²SCAN", "starting_structure": "a calculated one from the Alexandria database"}, "values": {"log_moment_slope_with_log_volume": 3.49, "hydrostatic_bulk_modulus_GPa": 169}, "ground_state": {"method": "r²SCAN", "program": "dft", "energy_above_hull_meV_per_atom": 43, "magnetic_order": "antiferromagnetic"}, "notes_on_the_results": {"notes": ["With 2% less and more volume (steps of 0.02 in ln V), and the shape and atoms relaxed, in the same magnetic order, the pressure changes by +3.54 and −3.23 GPa, which is a bulk modulus of 169 GPa. Each 1% of volume changes a by 0.38% and c by 0.23%.", "The integral of the spin density's size, which is 0.57 μB per atom, changes by −7.09% when squeezed and by +6.86% when stretched, so d ln m/d ln V is 3.49."]}, "run_times": {"this_property": ["r²SCAN relaxation in a fixed cell, 7 runs (12 atoms, 675 k-points, spin-polarised): from 13 s (1 step) to 40 s (4 steps) on 16 vCPUs (AMD EPYC), summing to 2.8 min."]}}